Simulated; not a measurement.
{"formula": "LaYNpO6", "space_group": "P-31c", "property": "Bader charges", "method": {"name": "r²SCAN+U (U = 1 eV on Np), with Bader's analysis of the density", "program": "our DFT code", "known_error": "In our tests on over 100 crystals, our DFT code's and VASP's mean charges of an element differed by 0.01 e in the median, and by about 0.3 e at most, in perchlorates, where our DFT code's match a calculation with all the electrons."}, "notes": ["A Bader charge is not an oxidation state: in a salt it's usually smaller, and in an alloy it also counts how the atoms share the space.", "Our own script averages the atoms' charges, and gives any maximum of the density on a bond between two like atoms of a non-metal or metalloid to those atoms.", "The values leave out spin–orbit coupling.", "The remaining notes are on the crystal's structure and ground state.", "The ground state's moments on neptunium are the spins alone, without the orbital moments that spin–orbit coupling brings. The real moments on neptunium, and their order, may be quite different, or they may vanish.", "With spin–orbit coupling a gap in r²SCAN+U is usually too narrow, so it needn't be nearer the real one than the gap without.", "r²SCAN+U can choose the wrong magnetic order, or give one to a crystal that really has none."], "caution": "The crystal's structure or ground state is in some doubt; see the notes after the results.", "values": {"mean_charges_e": {"La": 2.26, "Y": 2.23, "Np": 2.8, "O": -1.22}, "mean_basin_volumes_Å3": {"La": 19.9, "Y": 12.8, "Np": 14.1, "O": 16.0}}, "structure": {"cell": {"a": 5.783, "c": 9.845}, "sites": [["La", "2b", 0, 0, 0], ["Y", "2c", "1/3", "2/3", 0.25], ["Np", "2d", "2/3", "1/3", 0.25], ["O", "12i", 0.0252, 0.3686, 0.6384]], "relaxed_in": "r²SCAN+U (U = 1 eV on Np)", "starting_structure": "a calculated one from the Alexandria database"}, "ground_state": {"method": "r²SCAN+U", "program": "our DFT code", "energy_above_hull_meV_per_atom": 56, "magnetic_order": "ferromagnetic", "kind_of_order_is_decided_in_this_method": false}, "notes_on_the_results": {"notes": ["The remaining notes are on the crystal's structure and ground state.", "The magnetic order is undecided, since the lowest states are too close to rank with confidence.", "The gap depends on the order: in r²SCAN+U and on the same k-points, another state, with opposed spins and no net moment, has a gap that is 0.09 eV wider."]}, "run_times": {"this_property": ["Our DFT code, r²SCAN+U single point with Bader charges (18 atoms, 196 k-points, spin-polarised): 31 s on 16 vCPUs (Intel Xeon)."]}}